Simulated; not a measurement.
{"subject": "A step of wet etching: the Si–Si bond of Si(SiH₃)(OH)₂–SiH₃, attacked in water by two HF, with 3 further water molecules", "context": "The cluster is a free molecule that stands for one site of silicon, with no lattice to hold it. The etchant is met in concentrated HF. Clusters and etchants are crossed systematically, so this needn't be a workable etch, and one step's rate isn't a film's etch rate.", "cluster_smiles": "O[Si:1](O)([SiH3])[SiH3:2]", "etchant_smiles": "[FH:3].F", "numbered_atoms": "1 is the centre, 2 leaves it, and 3 or an atom like it attacks. Protons on N, O, S and halogens are free to move, so the names are of the starting forms.", "total_charge": 0, "method": {"search": "A learned potential (OrbMol-v2), with a correction for the solvent that we fitted to DFT, searched at random for the complexes, intermediates and saddles, with protons passing directly or by way of the other molecules. It kept only paths on which the named etchant breaks the named bond, though a water may bind the centre too, and which leave the cluster's other bonds whole. So an attack by another of the molecules, on another bond or on a capping group may be faster. Most of that search ran on a quicker network that we taught to copy the potential, which then refined the lowest. All structures are closed shells, so no path by way of radicals, or of the solid's own electrons and holes, was searched.", "structures_and_vibrations": "B3LYP-D4 in PySCF, in a C-PCM continuum of water with SMD's radii (but at least 2 Å for metals), then converged the lowest candidates, followed each saddle downhill to both its ends by relaxations in short steps, and gave the vibrations, by differences of its forces. Its basis is def2-SVP on H to F, and def2-TZVP on heavier atoms without the main groups' f functions, with diffuse functions on N, chalcogens and halogens. Every structure, vibration and energy here is from DFT or beyond. ", "energies": "Final energies are single points by PySCF, in the def2-TZVPD basis with density fitting, in SMD's continuum of water at 25 °C, with SMD18's radii for Br and I and at least 2 Å for each metal. Elements past Kr have def2's scalar-relativistic core potentials, and there is no other relativity, no spin–orbit coupling and no counterpoise correction. The second continuum is C-PCM, with 1.2 times the van der Waals radii (1.32 Å for H, and at least 2.4 Å for metals) and no surface tensions. The values in a vacuum are on the same structures. There most ions with two or more negative charges don't bind their last electrons, which only the basis holds in. CCSD(T) is a composite estimate of its basis limit in a vacuum, with ωB97M-V's solvation energy added: Hartree–Fock in quadruple zeta, MP2's correlation extrapolated from triple and quadruple zeta (both by PySCF), and Psi4's DLPNO-CCSD(T) less its local MP2 in triple zeta, with its normal cut-offs, but for a tight one on pairs and looser ones on triples. The bases are jun-cc-pV(n+d)Z for H, B to F and Al to Cl, cc-pwCVnZ for the d block, and aug-cc-pwCVnZ less its highest diffuse shell for the heavier p block, with core potentials from Cu on. The d block's outer cores and the heavier p block's d shells are correlated, and other cores are frozen. On 14 small reactions of ours, the local approximation was 0.014 eV (0.6% of their mean size) from canonical CCSD(T) on average, and at most 0.04 eV (3%), and bound every complex a little too weakly.", "charges_and_bond_orders": "Charges, Wiberg's bond orders (both in intrinsic atomic orbitals) and frontier levels are ωB97M-V's in SMD. Atoms are numbered by their lines in that point's own structure, and angles are in degrees.", "free_energies": "A free energy adds to each method's energy the zero-point and thermal terms of a rigid rotor and harmonic oscillator, with Grimme's free-rotor entropy for soft modes, at 1 mol/L. Each state is the lowest arrangement that was found for it, with no symmetry number or entropy of conformers, so values are for one bond. Changes of conformer and of hydrogen bonds, the moves of protons away from an intermediate's centre or within the reactants' and products' complexes, and a metal's uptake of water are all taken to be fast.", "barriers_and_rates": "The barrier is the largest rise in free energy along the path, from the separate reactants, their complex, or any intermediate that is reached before that rise's top. B3LYP-D4, with estimated thermal terms, judges which minima off the path are so reached. But where such a minimum seemed deep enough to raise the barrier, and its way in lay within about 30 kJ/mol of that top, ωB97M-V at 25 °C settles it for all methods. Every method's barrier is along the path that is lowest by ωB97M-V, which needn't be its own lowest. Rates are Eyring's, with no tunnelling or recrossing. The continuum is that of pure water at 25 °C at every temperature, which is a rough stand-in for a hot or concentrated bath, and its own entropy is counted in the energy. Bringing molecules together costs a gas's entropy here, so a barrier from the separate reactants probably grows too fast with temperature, by roughly 15 kJ/mol in 100 K, and these rates give no reliable activation energy."}, "known_errors": "These calculations missed their check against measurements, in every method. On 31 measured rates of molecules in water, ωB97M-V's barriers are 13 kJ/mol (17%) off on average, which is over a hundredfold in rate. It orders 49 of 53 clearly different pairs of molecules' rates rightly, but its differences are about as far off as the measured ones are large. Against 19 etch rates of Si, Ge and their compounds, each taken as one site's barrier, it's 27 kJ/mol (30%) off, and orders only 16 of 21 clear pairs rightly, so it doesn't predict selectivities. Its 22 activation energies are 30 kJ/mol (51%) too low on average. No molecule tested an oxidation, fluoride's attack on Si, or any bond of Si or Ge but Si–O, and nothing tested HfO₂, ZrO₂, a low-k film or any III–V compound but AlN. For Si–Si and Si–H bonds, ωB97M-V's barriers are 4 kJ/mol (5%) off on average against five etch rates of silicon, in baths with no oxidant. In our own tests, three new searches in place of the one, with an earlier and less thorough way of following them up, moved 102 barriers by 4 kJ/mol (6%) on average, 13 of them by over 10, and by at most 26. Converging and vibrating the structures again in a triple-zeta basis on every atom moved 21 smaller cases' barriers by 1.2 kJ/mol (1.4%) on average, and by at most 4. The forces leave out the grid's response. Adding it, on a finer grid, moved 34 structures' free energies by 0.3 kJ/mol on average (0.4% of a typical barrier), and by at most 3.", "separate_reactants": {"about": "The zero of every level is the cluster alone at 1 mol/L, and the etchant together with its waters at 1 mol/L, each in the continuum. That leaves out the coming together of HF and HF from a dilute bath, whose free energy is +4 kJ/mol by ωB97M-V at 1 mol/L, from three waters round each.", "cluster": {"centre": "Si2", "centre's_charge": 1.08, "centre's_neighbours": [{"atoms": "Si2–Si5", "group": "SiH₃, which leaves", "length_ang": 2.353, "bond_order": 0.93, "charge": 0.33}, {"atoms": "Si2–O1", "group": "OH", "length_ang": 1.664, "bond_order": 0.75, "charge": -0.91, "hydrogen_bonds_accepted": 0, "angle_from_the_leaving_atom": 111}, {"atoms": "Si2–O3", "group": "OH", "length_ang": 1.664, "bond_order": 0.75, "charge": -0.91, "hydrogen_bonds_accepted": 0, "angle_from_the_leaving_atom": 104}, {"atoms": "Si2–Si4", "group": "SiH₃", "length_ang": 2.353, "bond_order": 0.93, "charge": 0.33, "angle_from_the_leaving_atom": 115}], "highest_filled_eV": -9.265, "lowest_empty_eV": 0.773}, "etchant_with_its_waters": {"molecules": "2 HF + 3 H₂O", "highest_filled_eV": -11.835}}, "mechanism": "associative: the centre takes a new group, and the bond breaks afterwards", "lowest_path_found": [{"point": "the reactants' complex", "molecules": "Si₃H₈O₂ + HF₂⁻ + H₃O⁺ + 2 H₂O", "free_energy_at_25_C_kJ_per_mol": {"ωB97M-V": 27.0, "PBE0-D3(BJ)": 20.5, "r²SCAN-D4": 18.7, "LC-ωPBE-D3(BJ)": 25.5, "CCSD(T)": 32.4}, "energy_without_thermal_terms_by_ωB97M-V_kJ_per_mol": -34.6, "centre": "Si2", "centre's_charge": 1.06, "centre's_neighbours": [{"atoms": "Si2–Si5", "group": "SiH₃, which leaves", "length_ang": 2.357, "bond_order": 0.93, "charge": 0.32}, {"atoms": "Si2–O1", "group": "OH", "length_ang": 1.655, "bond_order": 0.78, "charge": -0.92, "hydrogen_bonds_accepted": 0, "angle_from_the_leaving_atom": 111}, {"atoms": "Si2–O3", "group": "OH", "length_ang": 1.668, "bond_order": 0.73, "charge": -0.89, "hydrogen_bonds_accepted": 1, "angle_from_the_leaving_atom": 105}, {"atoms": "Si2–Si4", "group": "SiH₃", "length_ang": 2.353, "bond_order": 0.94, "charge": 0.34, "angle_from_the_leaving_atom": 115}]}, {"point": "saddle 1", "what": "Between the two ends of its descents, Si2–F7 forms, H19 moves from F6 to O8, H20 moves from F7 to O10 and H26 moves from O10 to F6.", "unstable_mode_per_cm": "80i", "that_mode_mostly_changes": ["Si2–F7"], "free_energy_at_25_C_kJ_per_mol": {"ωB97M-V": 59.4, "PBE0-D3(BJ)": 61.7, "r²SCAN-D4": 51.0, "LC-ωPBE-D3(BJ)": 63.3, "CCSD(T)": 72.8, "ωB97M-V in C-PCM": 72.2}, "energy_without_thermal_terms_by_ωB97M-V_kJ_per_mol": -9.2, "centre": "Si2", "centre's_charge": 1.1, "centre's_neighbours": [{"atoms": "Si2–Si5", "group": "SiH₃, which leaves", "length_ang": 2.349, "bond_order": 0.92, "charge": 0.33}, {"atoms": "Si2–O1", "group": "OH", "length_ang": 1.701, "bond_order": 0.67, "charge": -0.83, "hydrogen_bonds_accepted": 1, "angle_from_the_leaving_atom": 116}, {"atoms": "Si2–O3", "group": "OH", "length_ang": 1.715, "bond_order": 0.64, "charge": -0.95, "hydrogen_bonds_accepted": 0, "angle_from_the_leaving_atom": 104}, {"atoms": "Si2–Si4", "group": "SiH₃", "length_ang": 2.349, "bond_order": 0.92, "charge": 0.33, "angle_from_the_leaving_atom": 118}, {"atoms": "Si2–F7", "group": "F", "length_ang": 2.191, "bond_order": 0.2, "charge": -0.64, "hydrogen_bonds_accepted": 2, "angle_from_the_leaving_atom": 79}], "other_changing_bonds": [{"atoms": "F6–H26", "length_ang": 1.101, "bond_order": 0.45}, {"atoms": "F7–H20", "length_ang": 1.536, "bond_order": 0.15}, {"atoms": "O10–H26", "length_ang": 1.258, "bond_order": 0.38}]}, {"point": "intermediate 1", "what": "an adduct", "molecules": "Si₃H₈O₂F⁻ + HF + H₃O⁺ + 2 H₂O", "free_energy_at_25_C_kJ_per_mol": {"ωB97M-V": 44.6, "PBE0-D3(BJ)": 47.9, "r²SCAN-D4": 37.9, "LC-ωPBE-D3(BJ)": 48.3, "CCSD(T)": 55.1, "ωB97M-V in C-PCM": 51.7}, "energy_without_thermal_terms_by_ωB97M-V_kJ_per_mol": -14.0, "centre": "Si2", "centre's_charge": 1.11, "centre's_neighbours": [{"atoms": "Si2–Si5", "group": "SiH₃, which leaves", "length_ang": 2.356, "bond_order": 0.92, "charge": 0.32}, {"atoms": "Si2–O1", "group": "OH", "length_ang": 1.712, "bond_order": 0.65, "charge": -0.82, "hydrogen_bonds_accepted": 1, "angle_from_the_leaving_atom": 118}, {"atoms": "Si2–O3", "group": "OH", "length_ang": 1.836, "bond_order": 0.5, "charge": -0.82, "hydrogen_bonds_accepted": 1, "angle_from_the_leaving_atom": 94}, {"atoms": "Si2–Si4", "group": "SiH₃", "length_ang": 2.352, "bond_order": 0.92, "charge": 0.32, "angle_from_the_leaving_atom": 124}, {"atoms": "Si2–F7", "group": "F", "length_ang": 1.809, "bond_order": 0.39, "charge": -0.63, "hydrogen_bonds_accepted": 1, "angle_from_the_leaving_atom": 86}], "imaginary_modes_counted_as_real_per_cm": ["5i"]}, {"point": "saddle 2", "what": "Between the two ends of its descents, Si2–Si5 breaks, H12 moves from O3 to Si5, H19 moves from O10 to F6 and H22 moves from O8 to O3.", "unstable_mode_per_cm": "47i", "that_mode_mostly_changes": ["Si5–H12", "Si2–Si5"], "free_energy_at_25_C_kJ_per_mol": {"ωB97M-V": 74.7, "PBE0-D3(BJ)": 77.4, "r²SCAN-D4": 71.8, "LC-ωPBE-D3(BJ)": 94.7, "CCSD(T)": 86.9, "ωB97M-V in C-PCM": 85.1}, "energy_without_thermal_terms_by_ωB97M-V_kJ_per_mol": 16.1, "centre": "Si2", "centre's_charge": 1.56, "centre's_neighbours": [{"atoms": "Si2–Si5", "group": "SiH₃, which leaves", "length_ang": 3.525, "bond_order": 0.07, "charge": -0.28}, {"atoms": "Si2–O1", "group": "OH", "length_ang": 1.661, "bond_order": 0.7, "charge": -0.86, "hydrogen_bonds_accepted": 1, "angle_from_the_leaving_atom": 76}, {"atoms": "Si2–O3", "group": "OH", "length_ang": 1.65, "bond_order": 0.73, "charge": -0.88, "hydrogen_bonds_accepted": 1, "angle_from_the_leaving_atom": 68}, {"atoms": "Si2–Si4", "group": "SiH₃", "length_ang": 2.339, "bond_order": 0.92, "charge": 0.33, "angle_from_the_leaving_atom": 81}, {"atoms": "Si2–F7", "group": "F", "length_ang": 1.618, "bond_order": 0.62, "charge": -0.58, "hydrogen_bonds_accepted": 0, "angle_from_the_leaving_atom": 167}], "other_changing_bonds": [{"atoms": "Si5–H12", "length_ang": 2.417, "bond_order": 0.12}], "other_imaginary_modes_counted_as_real_per_cm": ["8i"]}, {"point": "the products' complex", "molecules": "Si₂H₅O₂F + SiH₄ + HF + 3 H₂O", "free_energy_at_25_C_kJ_per_mol": {"ωB97M-V": -111.8, "PBE0-D3(BJ)": -88.2, "r²SCAN-D4": -103.4, "LC-ωPBE-D3(BJ)": -95.0, "CCSD(T)": -107.1, "ωB97M-V in C-PCM": -111.1}, "energy_without_thermal_terms_by_ωB97M-V_kJ_per_mol": -168.5, "centre": "Si2", "centre's_charge": 1.57, "centre's_neighbours": [{"atoms": "Si2–Si5", "group": "SiH₄, which leaves", "length_ang": 4.232, "bond_order": 0, "charge": 0.57}, {"atoms": "Si2–O1", "group": "OH", "length_ang": 1.627, "bond_order": 0.8, "charge": -0.92, "hydrogen_bonds_accepted": 0}, {"atoms": "Si2–O3", "group": "OH", "length_ang": 1.64, "bond_order": 0.78, "charge": -0.9, "hydrogen_bonds_accepted": 1}, {"atoms": "Si2–Si4", "group": "SiH₃", "length_ang": 2.337, "bond_order": 0.93, "charge": 0.32}, {"atoms": "Si2–F7", "group": "F", "length_ang": 1.631, "bond_order": 0.6, "charge": -0.59, "hydrogen_bonds_accepted": 0}]}], "barrier": {"at_25_C_kJ_per_mol": {"ωB97M-V": 74.7, "PBE0-D3(BJ)": 77.4, "r²SCAN-D4": 71.8, "LC-ωPBE-D3(BJ)": 94.7, "CCSD(T)": 86.9, "ωB97M-V in C-PCM": 85.1}, "range_over_the_methods_kJ_per_mol": 22.9, "that_range_as_percent_of_ωB97M-V's_barrier": 31, "by_ωB97M-V_it_runs": "from the separate reactants to saddle 2", "its_parts_by_ωB97M-V_kJ_per_mol": {"energy_in_a_vacuum": 25.8, "the_continuum": -9.8, "zero_point_energy": 5.2, "thermal_enthalpy": -1.6, "minus_T_times_entropy": 55.0}, "the_same_rise_by_the_structures'_B3LYP-D4_kJ_per_mol": 91.2}, "rates": [{"celsius": 25, "barrier_by_ωB97M-V_kJ_per_mol": 74.7, "log10_of_the_rate_per_second_with_1_mol_per_L_of_etchant_with_its_parts_together": {"ωB97M-V": -0.3, "PBE0-D3(BJ)": -0.8, "r²SCAN-D4": 0.2, "LC-ωPBE-D3(BJ)": -3.8, "CCSD(T)": -2.4, "ωB97M-V in C-PCM": -2.1}}, {"celsius": 80, "barrier_by_ωB97M-V_kJ_per_mol": 85.3, "log10_of_the_rate_per_second_with_1_mol_per_L_of_etchant_with_its_parts_together": {"ωB97M-V": 0.2, "PBE0-D3(BJ)": -0.1, "r²SCAN-D4": 0.7, "LC-ωPBE-D3(BJ)": -2.7, "CCSD(T)": -1.6, "ωB97M-V in C-PCM": -1.3}}], "another_path": {"mechanism": "associative: the centre takes a new group, and the bond breaks afterwards", "points": ["the reactants' complex", "saddle 1", "intermediate 1", {"point": "saddle 3", "what": "Between the two ends of its descents, Si2–Si5 breaks.", "unstable_mode_per_cm": "88i", "that_mode_mostly_changes": ["Si2–Si5"], "free_energy_at_25_C_kJ_per_mol": {"ωB97M-V": 78.9, "PBE0-D3(BJ)": 81.1, "r²SCAN-D4": 74.4, "LC-ωPBE-D3(BJ)": 96.8, "CCSD(T)": 92.0, "ωB97M-V in C-PCM": 91.4}, "energy_without_thermal_terms_by_ωB97M-V_kJ_per_mol": 17.0, "centre": "Si2", "centre's_charge": 1.51, "centre's_neighbours": [{"atoms": "Si2–Si5", "group": "SiH₃, which leaves", "length_ang": 3.375, "bond_order": 0.17, "charge": -0.29}, {"atoms": "Si2–O1", "group": "OH", "length_ang": 1.667, "bond_order": 0.7, "charge": -0.86, "hydrogen_bonds_accepted": 1, "angle_from_the_leaving_atom": 81}, {"atoms": "Si2–O3", "group": "OH", "length_ang": 1.659, "bond_order": 0.71, "charge": -0.86, "hydrogen_bonds_accepted": 1, "angle_from_the_leaving_atom": 80}, {"atoms": "Si2–Si4", "group": "SiH₃", "length_ang": 2.331, "bond_order": 0.93, "charge": 0.33, "angle_from_the_leaving_atom": 75}, {"atoms": "Si2–F7", "group": "F", "length_ang": 1.634, "bond_order": 0.59, "charge": -0.6, "hydrogen_bonds_accepted": 0, "angle_from_the_leaving_atom": 178}]}, {"point": "intermediate 2", "what": "an intermediate with the bond broken and a new group on the centre", "molecules": "Si₂H₅O₂F + SiH₃⁻ + HF + H₃O⁺ + 2 H₂O", "free_energy_at_25_C_kJ_per_mol": {"ωB97M-V": 63.6, "PBE0-D3(BJ)": 62.1, "r²SCAN-D4": 52.3, "LC-ωPBE-D3(BJ)": 78.9, "CCSD(T)": 74.9, "ωB97M-V in C-PCM": 71.9}, "energy_without_thermal_terms_by_ωB97M-V_kJ_per_mol": 9.2, "centre": "Si2", "centre's_charge": 1.59, "centre's_neighbours": [{"atoms": "Si2–Si5", "group": "SiH₃, which leaves", "length_ang": 4.183, "bond_order": 0, "charge": -0.23}, {"atoms": "Si2–O1", "group": "OH", "length_ang": 1.659, "bond_order": 0.7, "charge": -0.87, "hydrogen_bonds_accepted": 1, "angle_from_the_leaving_atom": 123}, {"atoms": "Si2–O3", "group": "OH", "length_ang": 1.626, "bond_order": 0.79, "charge": -0.89, "hydrogen_bonds_accepted": 1, "angle_from_the_leaving_atom": 44}, {"atoms": "Si2–Si4", "group": "SiH₃", "length_ang": 2.338, "bond_order": 0.92, "charge": 0.31, "angle_from_the_leaving_atom": 71}, {"atoms": "Si2–F7", "group": "F", "length_ang": 1.622, "bond_order": 0.62, "charge": -0.58, "hydrogen_bonds_accepted": 0, "angle_from_the_leaving_atom": 127}]}, {"point": "saddle 4", "what": "Between the two ends of its descents, H24 moves from O9 to Si5 and H25 moves from O10 to O9.", "unstable_mode_per_cm": "111i", "that_mode_mostly_changes": ["O10–H25", "Si5–H24", "O9–H25"], "free_energy_at_25_C_kJ_per_mol": {"ωB97M-V": 64.6, "PBE0-D3(BJ)": 62.2, "r²SCAN-D4": 52.1, "LC-ωPBE-D3(BJ)": 78.9, "CCSD(T)": 75.3, "ωB97M-V in C-PCM": 73.2}, "energy_without_thermal_terms_by_ωB97M-V_kJ_per_mol": 13.6, "centre": "Si2", "centre's_charge": 1.59, "centre's_neighbours": [{"atoms": "Si2–Si5", "group": "SiH₃, which leaves", "length_ang": 4.298, "bond_order": 0, "charge": -0.2}, {"atoms": "Si2–O1", "group": "OH", "length_ang": 1.649, "bond_order": 0.73, "charge": -0.88, "hydrogen_bonds_accepted": 1, "angle_from_the_leaving_atom": 121}, {"atoms": "Si2–O3", "group": "OH", "length_ang": 1.633, "bond_order": 0.77, "charge": -0.88, "hydrogen_bonds_accepted": 1, "angle_from_the_leaving_atom": 41}, {"atoms": "Si2–Si4", "group": "SiH₃", "length_ang": 2.339, "bond_order": 0.92, "charge": 0.31, "angle_from_the_leaving_atom": 73}, {"atoms": "Si2–F7", "group": "F", "length_ang": 1.62, "bond_order": 0.62, "charge": -0.58, "hydrogen_bonds_accepted": 0, "angle_from_the_leaving_atom": 127}], "other_changing_bonds": [{"atoms": "Si5–H24", "length_ang": 2.208, "bond_order": 0.23}, {"atoms": "O9–H24", "length_ang": 1.044, "bond_order": 0.63}, {"atoms": "O9–H25", "length_ang": 1.116, "bond_order": 0.52}, {"atoms": "O10–H25", "length_ang": 1.329, "bond_order": 0.32}], "other_imaginary_modes_counted_as_real_per_cm": ["20i"]}, "the products' complex"], "barrier_at_25_C_kJ_per_mol": {"ωB97M-V": 78.9, "PBE0-D3(BJ)": 81.1, "r²SCAN-D4": 74.4, "LC-ωPBE-D3(BJ)": 96.8, "CCSD(T)": 92.0, "ωB97M-V in C-PCM": 91.4}}, "other_minima": [{"point": "intermediate 3", "what": "an adduct", "molecules": "Si₃H₉O₂F + HF + 3 H₂O", "free_energy_at_25_C_kJ_per_mol": {"ωB97M-V": 21.8, "PBE0-D3(BJ)": 29.1, "r²SCAN-D4": 24.6, "LC-ωPBE-D3(BJ)": 28.5, "CCSD(T)": 27.3, "ωB97M-V in C-PCM": 22.8}, "energy_without_thermal_terms_by_ωB97M-V_kJ_per_mol": -47.3, "centre": "Si2", "centre's_charge": 1.11, "centre's_neighbours": [{"atoms": "Si2–Si5", "group": "SiH₃, which leaves", "length_ang": 2.354, "bond_order": 0.92, "charge": 0.33}, {"atoms": "Si2–O1", "group": "OH₂", "length_ang": 1.978, "bond_order": 0.37, "charge": -0.73, "hydrogen_bonds_accepted": 0, "angle_from_the_leaving_atom": 90}, {"atoms": "Si2–O3", "group": "OH", "length_ang": 1.699, "bond_order": 0.68, "charge": -0.86, "hydrogen_bonds_accepted": 1, "angle_from_the_leaving_atom": 119}, {"atoms": "Si2–Si4", "group": "SiH₃", "length_ang": 2.354, "bond_order": 0.92, "charge": 0.32, "angle_from_the_leaving_atom": 122}, {"atoms": "Si2–F6", "group": "F", "length_ang": 1.741, "bond_order": 0.46, "charge": -0.65, "hydrogen_bonds_accepted": 0, "angle_from_the_leaving_atom": 91}]}], "ways_into_side_wells": [{"from": "the reactants' complex", "to": "intermediate 3", "point": "saddle 5", "what": "Between the two ends of its descents, Si2–F7 forms, H19 moves from F6 to O3, H21 moves from F7 to O8 and H24 moves from O8 to O9.", "unstable_mode_per_cm": "172i", "that_mode_mostly_changes": ["Si2–F7", "F7–H21", "O8–H21"], "free_energy_at_25_C_kJ_per_mol": {"ωB97M-V": 61.5, "PBE0-D3(BJ)": 66.7, "r²SCAN-D4": 59.3, "LC-ωPBE-D3(BJ)": 65.7, "CCSD(T)": 72.6, "ωB97M-V in C-PCM": 67.7}, "energy_without_thermal_terms_by_ωB97M-V_kJ_per_mol": -3.5, "centre": "Si2", "centre's_charge": 1.04, "centre's_neighbours": [{"atoms": "Si2–Si5", "group": "SiH₃, which leaves", "length_ang": 2.345, "bond_order": 0.94, "charge": 0.36}, {"atoms": "Si2–O1", "group": "OH", "length_ang": 1.688, "bond_order": 0.7, "charge": -0.87, "hydrogen_bonds_accepted": 1, "angle_from_the_leaving_atom": 113}, {"atoms": "Si2–O3", "group": "OH", "length_ang": 1.747, "bond_order": 0.61, "charge": -0.83, "hydrogen_bonds_accepted": 1, "angle_from_the_leaving_atom": 104}, {"atoms": "Si2–Si4", "group": "SiH₃", "length_ang": 2.346, "bond_order": 0.94, "charge": 0.36, "angle_from_the_leaving_atom": 118}, {"atoms": "Si2–F7", "group": "F", "length_ang": 2.247, "bond_order": 0.18, "charge": -0.62, "hydrogen_bonds_accepted": 1, "angle_from_the_leaving_atom": 79}], "other_changing_bonds": [{"atoms": "O3–H19", "length_ang": 1.434, "bond_order": 0.24}, {"atoms": "F6–H19", "length_ang": 1.007, "bond_order": 0.56}, {"atoms": "F7–H21", "length_ang": 1.252, "bond_order": 0.31}, {"atoms": "O8–H21", "length_ang": 1.119, "bond_order": 0.51}, {"atoms": "O8–H24", "length_ang": 1.039, "bond_order": 0.63}, {"atoms": "O9–H24", "length_ang": 1.509, "bond_order": 0.2}]}], "net_reaction": {"about": "That bond's reaction with the neutral reagent, between separate molecules in the continuum with no explicit water, each at 1 mol/L but for water, which is pure. Against eight measured equilibria, ωB97M-V's net reactions are 28 kJ/mol (109%) too favourable for the four in which HF replaces a borate's OH, and 6 (47%) off on average for the rest. Against the NBS tables (Wagman et al., J. Phys. Chem. Ref. Data 11, Suppl. 2, 1982), ωB97M-V in SMD hydrates a lone HF 14 kJ/mol (43%) too weakly, and a water 4 kJ/mol (16%) too strongly, which by itself makes the side with HF too high.", "smiles": "F + O[Si](O)([SiH3])[SiH3] >> O[Si](O)(F)[SiH3] + [SiH4]", "free_energy_at_25_C_kJ_per_mol": {"ωB97M-V": -163.4, "PBE0-D3(BJ)": -140.1, "r²SCAN-D4": -158.7, "LC-ωPBE-D3(BJ)": -147.7, "CCSD(T)": -158.3, "ωB97M-V in C-PCM": -165.0}, "energy_without_thermal_terms_by_ωB97M-V_kJ_per_mol": -156.4}, "other_saddles_or_held_points": {"about": "These are the structures' own B3LYP-D4 energies, with no thermal terms, above the reactants' complex. None is on the paths above.", "list": [{"between": ["the products' complex", "intermediate 3"], "is_a_saddle": true, "energy_kJ_per_mol": 87.5, "changing_bonds_ang": ["O–H 1.52", "Si–Si 3.33", "Si–H 2.66", "F–H 1.33", "F–H 1.28", "O–H 1.10", "O–H 1.07", "O–H 1.03"]}]}, "starts_in_the_search": 8304, "series": ["Si–SiH₃, with OH or SiH₃ on the centre, in which what changes is the number of SiH₃ groups on the centre", "Si(SiH₃)–SiH₃, with H or OH on the centre, in which what changes is the number of OH groups on the centre", "Si(SiH₃)–SiH₃, with OH or F on the centre, in which what changes is the number of F groups on the centre", "M(OH)₂ with two M′H₃ groups, one of which leaves, in which what changes is the elements M and M′", "Si(SiH₃)(OH)₂–SiH₃ with each etchant"], "structures_ang": {"the separate cluster": ["O -1.272 -1.494 0.429", "Si -0.250 -0.180 0.429", "O -0.117 0.490 1.946", "Si -1.259 1.321 -1.077", "Si 1.951 -0.820 -0.104", "H -1.014 -2.288 0.924", "H -0.899 0.903 2.347", "H -2.605 1.724 -0.587", "H -0.422 2.542 -1.217", "H -1.409 0.693 -2.417", "H 2.867 0.349 -0.034", "H 1.998 -1.378 -1.482", "H 2.433 -1.861 0.844"], "the reactants' complex": ["O 0.592 0.505 1.495", "Si -0.961 0.492 0.923", "O -1.239 -0.832 -0.051", "Si -2.322 0.387 2.840", "Si -1.355 2.348 -0.474", "F -0.233 -3.129 0.798", "F 1.918 -2.951 0.000", "O -0.239 -0.948 -2.577", "O 2.136 -1.163 -1.674", "O 2.536 1.092 -0.373", "H 1.319 0.727 0.867", "H -0.960 -1.719 0.293", "H -3.757 0.363 2.450", "H -2.029 -0.843 3.625", "H -2.095 1.570 3.714", "H -2.712 2.290 -1.080", "H -1.243 3.609 0.307", "H -0.349 2.385 -1.571", "H 0.770 -3.059 0.435", "H 2.061 -1.914 -0.961", "H -0.401 -0.112 -3.042", "H -0.718 -0.871 -1.713", "H 2.339 -0.301 -1.194", "H 1.197 -1.054 -2.095", "H 3.437 1.250 -0.048", "H 2.307 1.878 -0.897"], "saddle 1": ["O 1.581 -0.079 -0.220", "Si 0.889 0.479 1.230", "O 2.408 0.742 1.982", "Si -0.124 -1.155 2.580", "Si -0.076 2.620 1.165", "F -0.090 -0.089 -3.763", "F -0.954 0.093 0.111", "O 0.766 -1.723 -1.993", "O -1.465 -2.267 -0.915", "O -1.414 1.071 -2.195", "H 2.552 -0.060 -0.201", "H 2.389 1.107 2.879", "H -0.291 -2.439 1.844", "H 0.678 -1.452 3.803", "H -1.471 -0.719 3.037", "H -1.408 2.625 1.830", "H 0.761 3.644 1.855", "H -0.271 3.085 -0.237", "H 0.499 -1.141 -2.771", "H -1.218 0.711 -1.271", "H 1.115 -1.073 -1.273", "H -0.123 -2.081 -1.601", "H -1.436 -2.973 -0.251", "H -1.406 -1.415 -0.407", "H -1.187 2.015 -2.175", "H -0.704 0.479 -3.048"], "intermediate 1": ["O 0.678 0.062 0.779", "Si -0.650 0.624 -0.143", "O -1.870 0.144 1.144", "Si -1.577 -0.867 -1.709", "Si -1.190 2.913 -0.009", "F -2.175 -2.059 1.974", "F 0.520 1.095 -1.440", "O 2.616 -0.160 -2.483", "O 0.285 -1.431 2.997", "O 2.893 -0.653 -0.008", "H 0.490 -0.442 1.617", "H -1.913 0.723 1.921", "H -0.510 -1.739 -2.279", "H -2.648 -1.758 -1.184", "H -2.161 -0.105 -2.850", "H -1.959 3.325 -1.219", "H -2.024 3.267 1.176", "H 0.034 3.761 0.037", "H -2.064 -1.079 1.578", "H -0.569 -1.857 2.769", "H 1.812 0.378 -2.292", "H 3.266 0.458 -2.853", "H 0.932 -2.153 3.014", "H 2.979 -1.608 0.158", "H 2.900 -0.509 -1.032", "H 1.905 -0.332 0.337"], "saddle 2": ["O 1.563 0.514 0.089", "Si 0.693 1.061 -1.217", "O -0.725 0.242 -1.414", "Si 0.508 3.391 -1.290", "Si -1.467 1.520 1.530", "F 0.714 -3.472 -1.067", "F 1.573 0.506 -2.456", "O -0.972 -2.293 -2.231", "O -0.584 -1.953 2.507", "O 1.376 -2.002 0.903", "H 1.378 0.959 0.937", "H -1.332 0.514 -0.664", "H 0.623 3.936 0.084", "H 1.595 3.961 -2.132", "H -0.805 3.753 -1.875", "H -0.098 1.739 2.179", "H -2.207 2.639 2.244", "H -1.903 0.387 2.470", "H 1.126 -2.595 0.125", "H -0.048 -2.945 -1.624", "H -0.828 -2.313 -3.192", "H -0.909 -1.335 -1.959", "H -0.305 -2.085 3.428", "H -1.044 -1.086 2.501", "H 0.575 -1.977 1.568", "H 1.501 -1.068 0.553"], "the products' complex": ["O -1.206 0.920 0.641", "Si -0.834 1.408 -0.866", "O 0.784 1.416 -1.127", "Si -1.909 0.178 -2.537", "Si -1.698 -2.397 0.775", "F 2.317 -1.486 1.258", "F -1.354 2.949 -0.989", "O 0.862 0.555 2.319", "O 2.020 -1.041 -1.100", "O 2.247 2.420 0.826", "H -0.483 0.762 1.307", "H 1.373 1.866 -0.445", "H -1.720 0.857 -3.845", "H -1.334 -1.187 -2.608", "H -3.361 0.087 -2.241", "H -2.864 -1.753 0.124", "H -1.529 -1.870 2.150", "H -1.935 -3.862 0.845", "H -0.475 -2.144 -0.021", "H 1.583 -0.156 -1.184", "H 0.710 0.496 3.275", "H 1.366 -0.251 2.070", "H 1.383 -1.675 -1.471", "H 2.186 -1.314 0.259", "H 2.043 3.342 1.049", "H 1.828 1.879 1.535"], "saddle 3": ["O 1.672 0.510 0.045", "Si 0.504 0.950 -1.060", "O -0.797 -0.078 -1.124", "Si 0.092 3.232 -1.305", "Si -1.073 1.866 1.780", "F 1.200 -3.521 -1.217", "F 1.256 0.445 -2.420", "O -0.744 -2.554 -2.153", "O -0.593 -1.694 1.937", "O 1.641 -2.032 0.801", "H 1.533 0.889 0.931", "H -1.397 0.046 -0.365", "H 0.570 3.968 -0.111", "H 0.797 3.766 -2.505", "H -1.366 3.441 -1.479", "H -2.065 2.989 1.544", "H -1.787 1.189 2.944", "H -0.041 2.634 2.590", "H 1.503 -2.644 0.008", "H 0.303 -3.104 -1.649", "H -0.821 -1.635 -1.776", "H -1.543 -3.032 -1.874", "H -0.585 -1.828 2.899", "H -0.791 -0.741 1.812", "H 0.732 -1.954 1.305", "H 1.799 -1.107 0.443"], "intermediate 2": ["O 1.922 -0.049 -1.388", "Si 0.582 0.918 -1.535", "O -0.661 0.007 -1.017", "Si 0.807 2.975 -0.446", "Si -2.349 1.208 1.436", "F 0.529 -3.765 -0.390", "F 0.385 1.156 -3.127", "O -1.147 -2.565 -1.550", "O 0.419 -0.664 2.241", "O 1.896 -1.828 0.564", "H 2.789 0.259 -1.698", "H -1.160 0.313 -0.154", "H 1.078 2.722 0.990", "H 1.946 3.718 -1.044", "H -0.438 3.766 -0.595", "H -2.991 2.396 0.744", "H -3.605 0.489 1.895", "H -1.967 1.879 2.743", "H 1.391 -2.628 0.215", "H -0.256 -3.241 -0.913", "H -1.002 -1.594 -1.363", "H -2.036 -2.776 -1.220", "H 0.912 0.007 2.742", "H -0.320 -0.165 1.806", "H 1.286 -1.349 1.270", "H 1.991 -1.187 -0.204"], "saddle 4": ["O 1.922 -0.059 -1.506", "Si 0.605 0.931 -1.572", "O -0.648 0.023 -1.050", "Si 0.886 2.950 -0.425", "Si -2.282 0.949 1.612", "F 0.213 -3.798 -0.151", "F 0.321 1.220 -3.141", "O -1.169 -2.561 -1.679", "O 0.624 -0.319 2.207", "O 1.817 -1.779 0.651", "H 2.792 0.253 -1.804", "H -1.010 0.195 -0.121", "H 1.171 2.646 0.999", "H 2.032 3.687 -1.017", "H -0.345 3.770 -0.532", "H -2.661 2.261 0.955", "H -3.583 0.191 1.451", "H -2.393 1.351 3.068", "H 1.262 -2.550 0.389", "H -0.406 -3.291 -0.801", "H -1.024 -1.599 -1.481", "H -2.116 -2.722 -1.538", "H 1.182 0.469 2.340", "H -0.287 0.029 1.837", "H 1.141 -0.991 1.480", "H 1.958 -1.256 -0.173"], "intermediate 3": ["O 0.662 0.422 0.639", "Si 0.245 0.835 -1.250", "O -1.022 -0.289 -1.110", "Si 2.375 0.072 -1.898", "Si -0.166 3.076 -0.660", "F -0.158 1.177 -2.909", "F -2.454 -1.614 2.443", "O 1.356 -2.085 1.194", "O -1.345 0.911 2.277", "O -1.300 -2.404 0.463", "H 0.987 -0.505 0.844", "H 0.491 -2.464 0.929", "H 2.231 -1.040 -2.880", "H 3.103 1.174 -2.588", "H 3.241 -0.412 -0.789", "H -1.563 3.446 -1.027", "H 0.740 3.962 -1.444", "H 0.027 3.399 0.779", "H -1.785 0.053 2.455", "H -1.542 -0.375 -1.924", "H -2.000 -1.979 1.613", "H 2.006 -2.472 0.586", "H -1.748 -3.120 -0.016", "H -1.080 1.250 3.146", "H -1.222 -1.631 -0.170", "H -0.077 0.612 1.296"], "saddle 5": ["O 0.885 0.682 1.105", "Si -0.749 0.684 0.680", "O -1.364 -0.406 1.898", "Si -1.421 -0.533 -1.209", "Si -1.830 2.713 1.144", "F -0.451 -2.668 1.841", "F 0.014 1.968 -0.998", "O 1.864 1.161 -2.239", "O 2.596 -0.612 -0.586", "O 1.247 -3.016 -0.397", "H 1.059 0.343 1.998", "H -1.464 -0.081 2.808", "H -0.316 -0.778 -2.167", "H -2.018 -1.848 -0.847", "H -2.473 0.256 -1.906", "H -2.763 3.066 0.041", "H -2.627 2.639 2.401", "H -0.842 3.814 1.296", "H -0.847 -1.744 1.901", "H 2.086 -0.154 0.125", "H 0.983 1.562 -1.679", "H 1.552 0.807 -3.090", "H 2.169 -1.502 -0.627", "H 2.205 0.359 -1.673", "H 0.684 -2.935 0.399", "H 1.821 -3.777 -0.219"]}, "run_times": ["search by a learned potential (OrbMol-v2) plus a model of solvation (26 atoms): 912 s on 32 vCPUs (Intel Xeon).", "convergence of saddles, with the descents to their ends, by B3LYP-D4 in C-PCM water, in PySCF, 6 runs (26 atoms): 750 to 1,742 s each on 8 vCPUs (AMD EPYC, Intel Xeon).", "relaxation of the lowest candidates by B3LYP-D4 in C-PCM water, in PySCF, 6 runs (26 atoms): 127 to 722 s each on 8 vCPUs (AMD EPYC, Intel Xeon).", "vibrations by B3LYP-D4 in C-PCM water, in PySCF, 10 runs (26 atoms): 499 to 1,168 s each on 16 vCPUs (AMD EPYC, Intel Xeon).", "def2-TZVPD single points in PySCF, in four functionals in SMD water, and in ωB97M-V also in C-PCM and a vacuum, 18 runs (2 to 26 atoms): 11 to 1,137 s each on 4 vCPUs (AMD EPYC, Intel Xeon).", "search by a learned potential (OrbMol-v2) plus a model of solvation, 3 runs (13 atoms): 25 to 165 s each on 16 vCPUs (AMD EPYC).", "relaxation of the lowest candidates by B3LYP-D4 in C-PCM water, in PySCF, 6 runs (2 to 13 atoms): 12 to 132 s each on 4 vCPUs (AMD EPYC).", "vibrations by B3LYP-D4 in C-PCM water, in PySCF, 6 runs (2 to 13 atoms): 7 to 368 s each on 4 vCPUs (AMD EPYC).", "search by a learned potential (OrbMol-v2) plus a model of solvation, 3 runs (2 to 10 atoms): 11 to 263 s each on 4 vCPUs (AMD EPYC)."]}